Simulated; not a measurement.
{"molecule": "SiF(NH2)3", "what": "How triaminofluorosilane ionises, takes up an electron and breaks into ions, in the gas", "formula": "H6FN3Si", "ligands": {"NH2": "amido"}, "about": "Each species is calculated as one molecule in vacuum, in its lowest form found. Molecules are chosen to fill series, and some have never been made.", "series": ["The ions of MF(NH2)3, in the gas", "The ions of Si(NH2)3X, in the gas", "The ions of SiFX3, in the gas", "The ions of SiF₄₋ₙ(NH2)ₙ, in the gas", "The ions of SiF(NH2)ₙ, in the gas", "Ions by the loss of F from MF(NH2)3, in the gas", "Ions by the loss of X from Si(NH2)3X, in the gas", "Ions by the loss of F from SiFX3, in the gas", "Ions by the loss of F from SiF₄₋ₙ(NH2)ₙ, in the gas", "Ions by the loss of F from SiF(NH2)ₙ, in the gas", "Ions by the loss of NH2 from MF(NH2)3, in the gas", "Ions by the loss of NH2 from Si(NH2)3X, in the gas", "Ions by the loss of X from SiFX3, in the gas", "Ions by the loss of NH2 from SiF₄₋ₙ(NH2)ₙ, in the gas", "Ions by the loss of NH2 from SiF(NH2)ₙ, in the gas"], "method": {"program": "PySCF 2.15.1, with density fitting. Our own code converges most of its orbitals, by direct minimisation, moves the atoms, and does some of its sums in a faster order.", "structures": "Relaxed in ωB97X-D3(BJ) and def2-TZVP (def2-SVP on C and H past 12 atoms), with core potentials beyond Kr, and with diffuse s and p functions for an anion. Differences of its forces gave the harmonic vibrations. Hirshfeld's charges and spins rest on spherical, spin-restricted Hartree–Fock atoms in their ground configurations, with fractional fillings.", "search": "A neutral's shapes, conformers and spins were searched with the learned potential OrbMol-v2, and then with DFT. Each ion was relaxed in its likely spins, first in def2-SVP, from the neutral's structure, from forms that the potential proposed and, with up to 8 atoms, from stretched and bent ones. It's the lowest form that any start reached, even if its bonds changed. Other isomers weren't searched for, and may lie lower.", "energies": "Differences of single points on those structures, with all electrons and scalar relativity (X2C), in x2c-TZVPPall with diffuse s, p and d functions (on H, x2c-TZVPall with a diffuse s). Each electronic state is the lowest found in ωB97X-D3(BJ), and the other methods start from it. Open shells are unrestricted, and so is a singlet where that was found to lower it. The main method is ωB97M-V, whose VV10 term is added after convergence, and B2GP-PLYP is a double hybrid. Each species has the spin that is lowest in ωB97M-V, unless all three other functionals put another lower. PBE0, and r²SCAN more so, tend to spread a hole or an extra electron too widely, which makes such ions too stable. An anion counts only if it holds its electron, in ωB97M-V and at its own structure, since the energy of one that doesn't depends on the basis.", "CCSD(T)": "On BHandHLYP's determinant of the same state, in x2c-QZVPPall with diffuse s to f functions (on H, x2c-TZVPPall with diffuse s and p). The empty orbitals are cut to the natural ones with fillings over about 10⁻⁴, and MP2 adds the rest. The valence is correlated, with the outer core of groups 1 to 12 and the filled d shell of groups 13 and 14. It isn't extrapolated to a complete basis.", "shared_terms": "Every method's value includes the same spin–orbit shift, from two-component X2C with Boettger's screening, in a split-valence basis, with 30% exact and 70% non-collinear Slater exchange, whose spin part is scaled where a transition metal's spin would otherwise change. In tests that scaling itself lowered a state by up to 0.14 eV (2% of an ionisation energy), and which states had it isn't recorded. The shift can also miss much of a degenerate level's lowering, which matters most in small radicals of heavy metals. Adiabatic values and thresholds are for 0 K, with the same unscaled zero-point energies. Vertical ones have none. An affinity is positive where the anion lies below the neutral.", "neutrals_whose_search_was_refined_in_PBE0-D3(BJ)_in_dft": ["Si(NH2)3", "NH2"]}, "checks_against_measurements": ["On 58 measured vertical ionisation energies of main-group molecules (all closed-shell, and mostly halides, hydrides and organics), ωB97M-V is off by a mean of 0.14 eV (1.3%), which passes the limit of 3% that was set beforehand, as do its trends. It had no case like this one, so this counts as unchecked.", "On 34 measured adiabatic ionisation energies of main-group molecules (mostly small hydrides, halides and alkyls, and none of Ga, In, Sn or Zn), ωB97M-V is off by a mean of 0.16 eV (1.6%), which passes the limit of 3% that was set beforehand, as do its trends. It had no case like this one, so this counts as unchecked.", "On 16 measured thresholds of dissociative ionisation (of halomethanes, three hydrides and three carbonyls), ωB97M-V is off by a mean of 0.25 eV (2.1%), which passes the limit of 3% that was set beforehand, as do its trends. It had no case like this one, so this counts as unchecked.", "Vertical affinities and the other thresholds have no check of their own."], "check_of_the_search": "120 of these molecules, of up to 25 atoms, were drawn at random and calculated again from other starts, with twice the search. Of 63 main-group ones, 59 kept their ionisation energies and adiabatic affinity within 0.05 eV (about 0.5% of an ionisation energy), and in 1 a value changed by over 0.2 eV or only one search found the ion. Of 57 with a transition metal, 54 kept their ionisation energies and adiabatic affinity within 0.05 eV (about 0.5% of an ionisation energy), and in none a value changed by over 0.2 eV or only one search found the ion.", "check_in_a_second_code": "Psi4 1.11 repeated ωB97M-V's single points for 56 small molecules drawn at random, from its own first guess and with no search for the electronic state. Of 99 adiabatic ionisation energies and affinities, 88 agree within 0.02 eV (about 0.2% of an ionisation energy, or 1% of an affinity), and 9 differ by over 0.1 eV. In 8 of those Psi4's total energies are the higher, as they would be if it stopped in a higher state. The median difference is 0.3 meV. ", "ionisation": {"vertical_ionisation_energy": {"eV": {"ωB97M-V": 9.58, "PBE0-D3(BJ)": 9.23, "r²SCAN-D4": 8.98, "B2GP-PLYP-D3(BJ)": 9.5, "CCSD(T)": 9.67}, "agreement": "They agree on its sign, and span 0.69 eV (7% of ωB97M-V's).", "of_which_eV": {"spin–orbit": 0.0}}, "adiabatic_ionisation_energy": {"eV": {"ωB97M-V": 9.04, "PBE0-D3(BJ)": 8.77, "r²SCAN-D4": 8.59, "B2GP-PLYP-D3(BJ)": 8.99, "CCSD(T)": 9.16}, "agreement": "They agree on its sign, and span 0.57 eV (6% of ωB97M-V's).", "of_which_eV": {"zero-point": -0.01, "spin–orbit": 0.0}}, "the_ion's_relaxation_from_the_neutral's_structure_in_ωB97M-V_eV": -0.53, "the_orbital_that_is_emptied_in_ωB97M-V": {"percent_on": {"N 2p": 98}, "rms_radius_Å": 1.8, "without_that_electron_it_is_a": "doublet"}}, "attachment": {"notes": ["At the neutral's structure, SiF(NH2)3⁻ isn't bound in these calculations, so no vertical affinity is given.", "No form of SiF(NH2)3⁻ was found that holds its electron and lies less than 1 eV above SiF(NH2)3, in ωB97X-D3(BJ) and without zero-point energy."]}, "breaking": {"a_threshold_is": "The least energy that an electron has to bring, for two parts at rest in their lowest forms. An ion can appear later than that, since no barrier or rate of breaking is calculated, and attachment happens only at the molecule's resonances, which aren't calculated either. A negative threshold means that the step gives out energy. To break a bond into neutrals or an ion pair, an electron usually has to excite the molecule first, which can take several eV more than the energy given. Only the breaks that are listed were calculated, and another, such as one within a ligand or the loss of H2 or HX, may need less.", "breaks": [{"parts": [{"species": "Si(NH2)3", "name": "triamidosilicon", "spins": {"Si(NH2)3": "doublet", "Si(NH2)3⁺": "singlet", "Si(NH2)3⁻": "singlet"}, "in_ωB97M-V_eV": {"adiabatic ionisation energy": 5.23, "adiabatic electron affinity": 0.81}}, {"species": "F", "name": "fluorine atom", "spins": {"F": "doublet", "F⁺": "triplet", "F⁻": "singlet"}, "in_ωB97M-V_eV": {"adiabatic ionisation energy": 17.43, "adiabatic electron affinity": 3.34}}], "thresholds": [{"bond dissociation energy at 0 K": "SiF(NH2)3 → Si(NH2)3 + F", "eV": {"ωB97M-V": 7.09, "PBE0-D3(BJ)": 6.77, "r²SCAN-D4": 6.86, "B2GP-PLYP-D3(BJ)": 6.99, "CCSD(T)": 7.1}, "agreement": "They agree on its sign, and span 0.33 eV (5% of ωB97M-V's).", "of_which_eV": {"zero-point": -0.13, "spin–orbit": 0.0}}, {"dissociative ionisation": "e⁻ + SiF(NH2)3 → Si(NH2)3⁺ + F + 2 e⁻", "eV": {"ωB97M-V": 12.31, "PBE0-D3(BJ)": 12.19, "r²SCAN-D4": 12.33, "B2GP-PLYP-D3(BJ)": 12.29, "CCSD(T)": 12.44}, "agreement": "They agree on its sign, and span 0.25 eV (2% of ωB97M-V's).", "of_which_eV": {"zero-point": -0.06, "spin–orbit": 0.0}, "dissociation_energy_of_SiF(NH2)3⁺_into_these_in_ωB97M-V_eV": 3.27}, {"dissociative ionisation": "e⁻ + SiF(NH2)3 → Si(NH2)3 + F⁺ + 2 e⁻", "eV": {"ωB97M-V": 24.52, "PBE0-D3(BJ)": 24.2, "r²SCAN-D4": 24.39, "B2GP-PLYP-D3(BJ)": 24.36, "CCSD(T)": 24.42}, "agreement": "They agree on its sign, and span 0.32 eV (1% of ωB97M-V's).", "of_which_eV": {"zero-point": -0.13, "spin–orbit": 0.0}, "dissociation_energy_of_SiF(NH2)3⁺_into_these_in_ωB97M-V_eV": 15.48}, {"dissociative attachment": "e⁻ + SiF(NH2)3 → Si(NH2)3⁻ + F", "eV": {"ωB97M-V": 6.28, "PBE0-D3(BJ)": 6.17, "r²SCAN-D4": 6.31, "B2GP-PLYP-D3(BJ)": 6.33, "CCSD(T)": 6.29}, "agreement": "They agree on its sign, and span 0.16 eV (3% of ωB97M-V's).", "of_which_eV": {"zero-point": -0.15, "spin–orbit": 0.0}}, {"dissociative attachment": "e⁻ + SiF(NH2)3 → Si(NH2)3 + F⁻", "eV": {"ωB97M-V": 3.75, "PBE0-D3(BJ)": 3.55, "r²SCAN-D4": 3.58, "B2GP-PLYP-D3(BJ)": 3.64, "CCSD(T)": 3.75}, "agreement": "They agree on its sign, and span 0.20 eV (5% of ωB97M-V's).", "of_which_eV": {"zero-point": -0.13, "spin–orbit": 0.0}}, {"ion pair": "e⁻ + SiF(NH2)3 → Si(NH2)3⁺ + F⁻ + e⁻", "eV": {"ωB97M-V": 8.98, "PBE0-D3(BJ)": 8.97, "r²SCAN-D4": 9.04, "B2GP-PLYP-D3(BJ)": 8.94, "CCSD(T)": 9.1}, "agreement": "They agree on its sign, and span 0.16 eV (2% of ωB97M-V's).", "of_which_eV": {"zero-point": -0.06, "spin–orbit": 0.0}}]}, {"parts": [{"species": "SiF(NH2)2", "name": "diamidofluorosilicon", "spins": {"SiF(NH2)2": "doublet", "SiF(NH2)2⁺": "singlet", "SiF(NH2)2⁻": "singlet"}, "in_ωB97M-V_eV": {"adiabatic ionisation energy": 6.21, "adiabatic electron affinity": 1.24}}, {"species": "NH2", "name": "amino radical", "spins": {"NH2": "doublet", "NH2⁺": "triplet", "NH2⁻": "singlet"}, "in_ωB97M-V_eV": {"adiabatic ionisation energy": 11.11, "adiabatic electron affinity": 0.67}}], "thresholds": [{"bond dissociation energy at 0 K": "SiF(NH2)3 → SiF(NH2)2 + NH2", "eV": {"ωB97M-V": 4.97, "PBE0-D3(BJ)": 4.69, "r²SCAN-D4": 4.59, "B2GP-PLYP-D3(BJ)": 4.84, "CCSD(T)": 4.92}, "agreement": "They agree on its sign, and span 0.38 eV (8% of ωB97M-V's).", "of_which_eV": {"zero-point": -0.23, "spin–orbit": 0.0}}, {"dissociative ionisation": "e⁻ + SiF(NH2)3 → SiF(NH2)2⁺ + NH2 + 2 e⁻", "eV": {"ωB97M-V": 11.18, "PBE0-D3(BJ)": 11.11, "r²SCAN-D4": 11.03, "B2GP-PLYP-D3(BJ)": 11.13, "CCSD(T)": 11.24}, "agreement": "They agree on its sign, and span 0.21 eV (2% of ωB97M-V's).", "of_which_eV": {"zero-point": -0.18, "spin–orbit": 0.0}, "dissociation_energy_of_SiF(NH2)3⁺_into_these_in_ωB97M-V_eV": 2.13}, {"dissociative ionisation": "e⁻ + SiF(NH2)3 → SiF(NH2)2 + NH2⁺ + 2 e⁻", "eV": {"ωB97M-V": 16.08, "PBE0-D3(BJ)": 15.79, "r²SCAN-D4": 15.67, "B2GP-PLYP-D3(BJ)": 15.92, "CCSD(T)": 16.05}, "agreement": "They agree on its sign, and span 0.41 eV (3% of ωB97M-V's).", "of_which_eV": {"zero-point": -0.3, "spin–orbit": 0.0}, "dissociation_energy_of_SiF(NH2)3⁺_into_these_in_ωB97M-V_eV": 7.04}, {"dissociative attachment": "e⁻ + SiF(NH2)3 → SiF(NH2)2⁻ + NH2", "eV": {"ωB97M-V": 3.73, "PBE0-D3(BJ)": 3.7, "r²SCAN-D4": 3.68, "B2GP-PLYP-D3(BJ)": 3.8, "CCSD(T)": 3.77}, "agreement": "They agree on its sign, and span 0.12 eV (3% of ωB97M-V's).", "of_which_eV": {"zero-point": -0.29, "spin–orbit": 0.0}}, {"dissociative attachment": "e⁻ + SiF(NH2)3 → SiF(NH2)2 + NH2⁻", "eV": {"ωB97M-V": 4.3, "PBE0-D3(BJ)": 4.15, "r²SCAN-D4": 4.05, "B2GP-PLYP-D3(BJ)": 4.19, "CCSD(T)": 4.2}, "agreement": "They agree on its sign, and span 0.25 eV (6% of ωB97M-V's).", "of_which_eV": {"zero-point": -0.24, "spin–orbit": 0.0}}, {"ion pair": "e⁻ + SiF(NH2)3 → SiF(NH2)2⁺ + NH2⁻ + e⁻", "eV": {"ωB97M-V": 10.51, "PBE0-D3(BJ)": 10.57, "r²SCAN-D4": 10.5, "B2GP-PLYP-D3(BJ)": 10.49, "CCSD(T)": 10.52}, "agreement": "They agree on its sign, and span 0.08 eV (1% of ωB97M-V's).", "of_which_eV": {"zero-point": -0.19, "spin–orbit": 0.0}}]}], "notes": ["In ωB97M-V the lowest dissociative ionisation here is e⁻ + SiF(NH2)3 → SiF(NH2)2⁺ + NH2 + 2 e⁻, at 11.18 eV. It's the lowest in the other methods too.", "In ωB97M-V the lowest dissociative attachment here is e⁻ + SiF(NH2)3 → SiF(NH2)2⁻ + NH2, at 3.73 eV. Another is lower in PBE0-D3(BJ), r²SCAN-D4, B2GP-PLYP-D3(BJ) and CCSD(T)."]}, "structures": [{"species": "SiF(NH2)3", "spin": "singlet", "starts_relaxed": {"by the learned potential": 32, "by DFT": 2}, "in_ωB97X-D3(BJ)": {"parts": [{"part": "Si", "count": 1, "Hirshfeld_charge_e": 0.5}, {"part": "F", "count": 1, "distances_Å": {"Si–F": 1.61}, "Hirshfeld_charge_e": -0.22}, {"part": "NH2", "count": 1, "distances_Å": {"Si–N": 1.698}, "Hirshfeld_charge_e": -0.08}, {"part": "NH2", "count": 2, "distances_Å": {"Si–N": 1.709}, "Hirshfeld_charge_e": -0.1}], "angles_degrees": {"F–Si–N": [103, 118], "N–Si–N": [106, 123]}, "zero_point_energy_eV": 2.26, "atoms_Å": "Si 0.000 0.000 0.000; F -0.214 1.476 -0.606; N 1.205 -0.976 -0.691; H 2.178 -0.818 -0.490; H 1.059 -1.427 -1.579; N 0.521 0.325 1.595; H 0.202 1.148 2.079; H 0.752 -0.420 2.230; N -1.483 -0.771 -0.357; H -1.641 -1.734 -0.109; H -2.341 -0.244 -0.385"}}, {"species": "SiF(NH2)3⁺", "spin": "doublet", "⟨S²⟩_in_ωB97M-V": 0.76, "starts_relaxed": {"by the learned potential": 32, "by DFT": 3}, "in_ωB97X-D3(BJ)": {"parts": [{"part": "Si", "count": 1, "Hirshfeld_charge_e": 0.63, "Hirshfeld_spin": 0.02}, {"part": "F", "count": 1, "distances_Å": {"Si–F": 1.571}, "Hirshfeld_charge_e": -0.15, "Hirshfeld_spin": 0.0}, {"part": "NH2", "count": 2, "distances_Å": {"Si–N": 1.736}, "Hirshfeld_charge_e": 0.24, "Hirshfeld_spin": 0.49}, {"part": "NH2", "count": 1, "distances_Å": {"Si–N": 1.659}, "Hirshfeld_charge_e": 0.04, "Hirshfeld_spin": 0.0}], "angles_degrees": {"F–Si–N": [106, 123], "N–Si–N": [94, 112]}, "zero_point_energy_eV": 2.248, "atoms_Å": "Si 0.000 0.000 0.000; F -0.473 1.252 -0.823; N 1.142 -0.830 -1.011; H 1.704 -1.610 -0.685; H 1.143 -0.735 -2.022; N 0.515 0.109 1.573; H 1.433 0.452 1.819; H -0.131 0.199 2.345; N -1.241 -1.199 -0.202; H -1.260 -2.069 0.320; H -1.867 -1.202 -1.002"}}], "run_times": ["search over shapes, conformers and spins, with the learned potential OrbMol-v2, 2 runs (8 to 11 atoms): 21 to 43 s each on 4 vCPUs (AMD EPYC).", "ωB97X-D3(BJ) relaxations of a neutral species, with its vibrations, and its single points in four functionals and with spin–orbit coupling, and its ions at that structure, its Hartree–Fock orbitals and its dipole in small fields, in PySCF, 5 runs (1 to 11 atoms): 14 to 630 s each on 4 vCPUs (AMD EPYC).", "CCSD(T) in a quadruple-zeta basis, in PySCF, 9 runs (8 to 11 atoms): 33 to 748 s each on 8 vCPUs (AMD EPYC, Intel Xeon).", "search over the ions' shapes, conformers and spins, with the learned potential OrbMol-v2, 4 runs (3 to 11 atoms): 16 to 56 s each on 4 vCPUs (AMD EPYC).", "ωB97X-D3(BJ) relaxations of a cation, with its vibrations, and its single points in four functionals and with spin–orbit coupling, in PySCF, 5 runs (1 to 11 atoms): 10 to 1,043 s each on 4 vCPUs (AMD EPYC, Intel Xeon).", "ωB97X-D3(BJ) relaxations of an anion, in PySCF (11 atoms): 272 s on 4 vCPUs (Intel Xeon).", "ωB97X-D3(BJ) relaxations of an anion, with its vibrations, and its single points in four functionals and with spin–orbit coupling, in PySCF, 4 runs (1 to 10 atoms): 13 to 401 s each on 4 vCPUs (AMD EPYC).", "CCSD(T) in a quadruple-zeta basis, in PySCF, 6 runs (1 to 3 atoms): 7 to 10 s each on 4 vCPUs (AMD EPYC)."]}